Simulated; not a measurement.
{"formula": "Bi6O5F8", "space_group": "P1", "property": "relaxed structure and formation energy", "method": {"name": "r²SCAN", "program": "dft", "known_error": "On oxides and halides in our tests, it missed measured formation enthalpies by 0.07 eV per atom and volumes by 1% on average. Its competing phases and elements may have used any of our builds. Put on one zero, their energies agreed within 0.13 meV per atom in nine of ten, but about one magnetic run in fifty ended in another state."}, "notes": ["The values with spin–orbit coupling rest on a further run, with no atom moved. All the others leave it out. In our tests on four compounds of Pb, formation energies lay 0.12 eV per atom below measured enthalpies on average without the coupling, and 0.03 below with it.", "The hull is built from a list of measured and predicted phases of these elements, in the same method. Most of those were relaxed by a learned potential and then loosely by DFT, which in a few left the potential's cell as it was.", "Without spin–orbit coupling, which lowers free atoms of Tl, Pb, Bi and Po, the cohesive energy is too high.", "A label such as Bi1 counts that element's sites, in the structure's order.", "The formation energy is relative to rhombohedral Bi, O₂ molecules and F₂ molecules.", "With spin–orbit coupling a gap in r²SCAN is usually too narrow, so it needn't be nearer the real one than the gap without."], "caution": "Some of these results are doubtful; see the notes after them.", "values": {"formation_energy_eV_per_atom": -2.054, "energy_above_hull_meV_per_atom": 44, "cohesive_energy_eV_per_atom": 3.89, "band_gap_eV": 3.43, "gap_is_direct": false, "least_direct_gap_eV": 3.46, "density_g_per_cm3": 8.71, "volume_Å3_per_atom": 14.91, "magnetic_order": "none", "formation_energy_with_spin_orbit_eV_per_atom": -1.888, "band_gap_with_spin_orbit_eV": 2.9, "least_direct_gap_with_spin_orbit_eV": 2.94, "dimensions_of_bonding": 3, "is_polar": true, "nearest_neighbours_Å": {"Bi–F": 2.22, "Bi–O": 2.22}, "neighbours": {"Bi1 and Bi4": "4 O at 2.24 to 2.35 Å and 4 F at 2.49 to 2.93 Å [more F from 3.23 Å]", "Bi2": "6 F (4 at 2.22 to 2.56 and 2 at 2.88 to 2.93 Å) and 3 O (1 at 2.26, 1 at 2.33 and 1 at 2.86 Å) [1 more F at 3.34 Å]", "Bi3": "6 F at 2.26 to 2.57 Å and 2 O at 2.32 and 2.60 Å", "Bi5": "4 O at 2.22 to 2.57 Å and 4 F at 2.38 to 2.77 Å [1 more F at 3.11 Å]", "Bi6": "3 O (1 at 2.30, 1 at 2.33 and 1 at 2.36 Å) and 5 F at 2.32 to 2.84 Å [BiO₃F₅ cube]", "O1 and O5": "4 Bi at 2.24 to 2.44 Å", "O2": "4 Bi at 2.31 to 2.60 Å", "O3": "4 Bi at 2.25 to 2.57 Å", "O4": "4 Bi (3 at 2.22 to 2.32 and 1 at 2.86 Å)", "F1": "3 Bi (2 at 2.38 and 1 at 2.59 Å)", "F2": "3 Bi (1 at 2.29, 1 at 2.35 and 1 at 2.88 Å, the nearest two 134° apart)", "F3": "4 Bi at 2.45 to 2.73 Å", "F4": "4 Bi at 2.49 to 2.73 Å", "F5": "4 Bi (1 at 2.22, 1 at 2.77 and 2 at 2.93 Å)", "F6": "3 Bi (1 at 2.26, 1 at 2.28 and 1 at 2.84 Å, the nearest two 123° apart)", "F7": "4 Bi at 2.45 to 2.57 Å", "F8": "4 Bi (1 at 2.32 and 3 at 2.67 to 2.73 Å)"}, "shortest_distances_of_other_pairs_Å": {"Bi–Bi": 3.54}, "lowest_mixture_of_other_formulas": [{"formula": "Bi7O5F11", "space_group": "C2", "share_of_atoms": 0.605, "formation_energy_eV_per_atom": -2.198, "structure_is_from": "the Materials Project"}, {"formula": "BiOF", "space_group": "P4/nmm", "share_of_atoms": 0.395, "formation_energy_eV_per_atom": -1.944, "structure_is_from": "the Materials Project"}], "energy_above_that_mixture_meV_per_atom": 44}, "structure": {"cell": {"a": 3.994, "b": 5.836, "c": 12.158, "alpha": 90.26, "beta": 90.33, "gamma": 90.32}, "sites": [["Bi", "1a", 0, 0, 0], ["Bi", "1a", -0.0636, 0.002, 0.6902], ["Bi", "1a", 0.5147, 0.4517, 0.5007], ["Bi", "1a", 0.5077, 0.412, 0.1665], ["Bi", "1a", 0.4955, 0.4334, 0.8347], ["Bi", "1a", 1.0057, 0.9844, 0.3213], ["O", "1a", 0.0182, 0.2196, 0.8494], ["O", "1a", 0.5117, 0.1954, 0.325], ["O", "1a", 0.5072, 0.1957, 0.0124], ["O", "1a", 0.5336, 0.2704, 0.6702], ["O", "1a", 1.0076, 0.2017, 0.1637], ["F", "1a", 0.0292, 0.6223, 0.7544], ["F", "1a", 0.5211, 0.7909, 0.5968], ["F", "1a", 0.5111, 0.7077, 0.3413], ["F", "1a", 0.4891, 0.6874, 0.0109], ["F", "1a", 0.5526, 0.9042, 0.8131], ["F", "1a", 1.013, 0.6329, 0.4815], ["F", "1a", 1.0054, 0.1807, 0.5001], ["F", "1a", 1.0035, 0.7191, 0.1786]], "relaxed_in": "r²SCAN", "before_relaxation": {"source": "a calculated one from the Materials Project", "space_group": "P1", "cell": {"a": 4.126, "b": 5.838, "c": 12.466, "alpha": 87.91, "beta": 87.69, "gamma": 87.75}, "sites": [["Bi", "1a", 0, 0, 0], ["Bi", "1a", 0.007, 0.0301, 0.6859], ["Bi", "1a", 0.4431, 0.4355, 0.4859], ["Bi", "1a", 0.4764, 0.4146, 0.1613], ["Bi", "1a", 0.5076, 0.4469, 0.8383], ["Bi", "1a", 0.9912, 0.9822, 0.3148], ["O", "1a", 0.0203, 0.2316, 0.8407], ["O", "1a", 0.4625, 0.1842, 0.3147], ["O", "1a", 0.5023, 0.2051, 0.005], ["O", "1a", 0.5418, 0.2728, 0.6702], ["O", "1a", 0.9863, 0.2196, 0.1625], ["F", "1a", 0.0816, 0.7357, 0.8502], ["F", "1a", 0.3406, 0.7682, 0.5588], ["F", "1a", 0.4378, 0.6863, 0.3265], ["F", "1a", 0.561, 0.7066, 0.0009], ["F", "1a", 0.6041, 0.7993, 0.7361], ["F", "1a", 0.9172, 0.5901, 0.4477], ["F", "1a", 0.9543, 0.1521, 0.4939], ["F", "1a", 0.9891, 0.738, 0.1691]]}}, "notes_on_the_results": {"notes": ["DFT reaches this structure both by itself and after a learned potential has taken the relaxation's first steps. No distortion of lower symmetry was looked for, except any that an order of spins or orbitals brings, so the crystal may be unstable against one.", "The crystal's relaxation moved far from the starting structure.", "Through its 2 to 4 O and 4 to 6 F, each Bi shares faces with 0 to 2 Bi, edges with 7 to 12 Bi, and corners with 0 to 4 Bi.", "Another structure of this formula, one from the Materials Project in space group P2_1/c, lies 10 meV per atom below the crystal. That structure has a formation energy of −2.064 eV per atom and 14.8 Å³ per atom, and is listed with 76 atoms in its primitive cell. On its own mesh of k-points, that structure's gap is 3.6 eV in r²SCAN.", "No moments survive from a start with parallel spins.", "The band gap is indirect, from Γ to the zone-boundary point k = (0, 0.5, 0). The least direct gap lies at the zone-boundary point k = (0, 0.5, 0). Here k is in the reciprocal axes of the conventional cell.", "Without spin–orbit coupling, a wide gap in r²SCAN of an oxide of Bi is typically within about 10% of the measured edge of absorption."]}, "run_times": {"relaxation_and_ground_state": ["The learned potential PET-MAD, first guess at the structure, which DFT may not use (19 atoms): 19 s on 4 vCPUs (Intel Xeon).", "r²SCAN single point, 2 runs (19 atoms, 32 k-points, spin-polarised): 8 to 9 s each on 16 vCPUs (AMD EPYC).", "r²SCAN single point (19 atoms, 24 k-points): 27 s on 4 vCPUs (Intel Xeon).", "r²SCAN relaxation, 5 runs (19 atoms): from 6 s (24 k-points, 2 steps) to 23 s (24 k-points, 14 steps) on 16 vCPUs, summing to 72 s.", "r²SCAN single point with band energies, 2 runs (19 atoms, 32 k-points): 7 s (bands at 24 k-points) and 16 s (bands at 101 k-points) on 16 vCPUs (AMD EPYC).", "r²SCAN+SOC single point with band energies, 2 runs (19 atoms, 24 k-points): 18 s (bands at 11 k-points) and 26 s (with a search for the band edges over many further k-points) on 16 vCPUs (AMD EPYC).", "Together these used 45 vCPU-minutes."]}}